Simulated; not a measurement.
{"formula": "Ca5Pt3", "space_group": "I4/mcm", "property": "orbital make-up of the electronic states", "method": {"name": "r²SCAN, with Löwdin's projections of the states", "program": "our DFT code", "known_error": "In our tests on 61 crystals, our DFT code and VASP agreed within 0.05 eV on a centre and 1 point on a share nine times in ten, but another choice of orbitals often changes a share by 10 to 60% of itself, and typically moves a centre by 0.1 eV, or by 0.3 for an early metal's d and 0.7 for a metal's p."}, "notes": ["Our DFT code projects the states on free atoms' orbitals, made orthogonal by Löwdin's method, and our own script averages over energy, so counts and shares are approximate.", "A shell's centre is the mean energy of the middle 80% of its filled states, over all its element's atoms, and its marks are the means around their 10% and 90% points. Its count includes its share of the bonds, so a formally empty shell has one too.", "Energies are from the Fermi level, and states are counted down to −12 eV. A shell may have gaps between its marks, so its centre is a mean and needn't be a level. Weight in a distant band can pull a mark far out, and the centre too.", "Densities of states are of both spins, and are converged to about 5%, except beside narrow peaks and in dips. Those at the Fermi level are averaged over about 0.1 eV, so beside a steep edge they take in its tail.", "The empty d shell of Ca is projected on for the shares, and not for the counts.", "The d shell of Ca is wide enough to take in part of the neighbours' states, so its weight at the Fermi level can be too high.", "These states are calculated without spin–orbit coupling, which would split Pt 5d."], "caution": "Some of these results are doubtful; see the notes after them.", "values": {"filled_shells": {"Pt 5d": {"electrons_per_atom": 9.5, "centre_eV": -2.92, "lower_mark_eV": -3.6, "upper_mark_eV": -2.4}}, "states_at_the_fermi_level_per_eV_per_atom": 0.3, "mean_states_per_eV_per_atom_in_ranges_from_the_fermi_level": {"−1.5 to 0 eV": 0.37, "−0.3 to 0 eV": 0.37, "0 to 0.3 eV": 0.32, "0 to 1.5 eV": 0.69}, "shares_at_the_fermi_level_percent": {"Ca 3d": 48, "Pt 5d": 8, "the rest": 43}, "states_at_the_fermi_level_per_eV_per_atom_of_its_element": {"Ca 3d": 0.23, "Pt 5d": 0.068}}, "structure": {"cell": {"a": 11.405, "c": 5.957}, "sites": [["Ca", "4b", 0, 0.5, 0.25], ["Ca", "16k", 0.0833, 0.2107, 0], ["Pt", "4a", 0, 0, 0.25], ["Pt", "8h", 0.1553, 0.6553, 0]], "relaxed_in": "r²SCAN", "starting_structure": "a calculated one from the Materials Project"}, "ground_state": {"method": "r²SCAN", "program": "our DFT code", "energy_above_hull_meV_per_atom": 33, "magnetic_order": "none"}, "notes_on_the_results": {"notes": ["Within 1.5 eV of the Fermi level the density of states, per eV and atom and averaged over about 0.1 eV, is highest (1.33) at +1.35 eV. Within 1.5 eV of the Fermi level it is lowest (0.059) at the lower end of that range.", "The rest of the states lies in shells that aren't named, such as most elements' outer s, or in no orbital, as between the atoms. At the Fermi level it is so large that the named shells are a poor description. Most metals' empty p shells aren't projected on, so their neighbours' counts and shares take in part of that weight.", "The remaining notes are on the crystal's structure and ground state.", "Another structure of this formula, one built by analogy with a form of Ca₅Zn₃, in space group I4/mcm too but with its atoms arranged differently, lies 26 meV per atom below the crystal."]}, "run_times": {"this_property": ["Our DFT code, r²SCAN single point with density of states, 2 runs (16 atoms, 7×7×7 k-mesh, 13×13×13 k-mesh for the density of states): 44 to 71 s each on 16 vCPUs (AMD EPYC).", "Of these, the runs added for the analysis of the shells (methods run: r²SCAN) used 19 vCPU-minutes.", "Of these, the runs added for the analysis of the Fermi level (methods run: r²SCAN) used 12 vCPU-minutes.", "A calculation may also rest on runs that weren't added for it."]}}